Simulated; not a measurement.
{"formula": "MgPd3Pt2", "space_group": "P2_1/m", "property": "electric field gradients and quadrupole couplings", "method": {"name": "r²SCAN", "program": "our DFT code", "known_error": "In our tests on 74 crystals, 83 quadrupole couplings of various elements lay typically 10% from the measured ones, and within 25% four times in five, though small ones can be far off."}, "notes": ["The gradients are for atoms at rest. Vzz is the tensor's principal value of largest size. A coupling is the size of eQVzz/h, for the isotope's tabulated quadrupole moment Q (Stone, IAEA, INDC(NDS)-0833, 2021). A site's number counts its element's sites in the structure's order. The gradients are calculated with harder PAW data than usual, which can change the gradients at elements other than Pt by about a tenth.", "Spin–orbit coupling is left out, which can move the gradients at and beside Pt. In our tests it moved some heavy elements' by next to nothing, and Bi's in Bi₂Se₃ by over half."], "caution": "Some of these results are doubtful; see the notes after them.", "structure": {"cell": {"a": 5.507, "b": 2.791, "c": 11.799, "beta": 90.53}, "sites": [["Mg", "2e", 0.1272, 0.25, 0.2499], ["Pd", "2e", 0.1249, 0.25, 0.918], ["Pd", "2e", 0.6238, 0.25, 0.5868], ["Pd", "2e", 0.6324, 0.25, 0.251], ["Pt", "2e", 0.122, 0.25, 0.5832], ["Pt", "2e", 0.6252, 0.25, 0.9111]], "relaxed_in": "r²SCAN", "starting_structure": "a calculated one from the Alexandria database"}, "values": {"sites": {"Mg": {"Vzz_1e21_V_per_m2": -0.92, "asymmetry": 0.64, "isotope": "25Mg", "quadrupole_coupling_size_MHz": 4.42, "highest_NQR_line_MHz": 1.24}, "Pd1": {"Vzz_1e21_V_per_m2": -2.22, "asymmetry": 0.69, "isotope": "105Pd", "quadrupole_coupling_size_MHz": 35.4, "highest_NQR_line_MHz": 9.85}, "Pd2": {"Vzz_1e21_V_per_m2": 2.43, "asymmetry": 0.99, "isotope": "105Pd", "quadrupole_coupling_size_MHz": 38.8, "highest_NQR_line_MHz": 10.3}, "Pd3": {"Vzz_1e21_V_per_m2": 2.79, "asymmetry": 0.45, "isotope": "105Pd", "quadrupole_coupling_size_MHz": 44.5, "highest_NQR_line_MHz": 12.9}}}, "ground_state": {"method": "r²SCAN", "program": "our DFT code", "energy_above_hull_meV_per_atom": 49, "magnetic_order": "none"}, "notes_on_the_results": {"notes": ["At Pt1, a coarser mesh of k-points changes the gradient by 10%.", "At Pt2, a coarser mesh of k-points changes the gradient by 11%.", "By Löwdin's projections, Pt1's d orbitals hold 9.06 electrons, and dxy + dx²−y² − (dxz + dyz)/2 − dz² is +0.09, with z along the axis of Vzz; Pt2's d orbitals hold 9.12 electrons, and dxy + dx²−y² − (dxz + dyz)/2 − dz² is −0.13, with z along the axis of Vzz. These counts move charge from anions to cations, so they compare only between sites with like neighbours, and to about 0.03 electron. A positive imbalance makes Vzz more positive, but uneven p orbitals, which aren't counted, often outweigh it.", "The gradient at Pd1, Pd2, Pd3, Pt1 and Pt2 is what is left of large parts that cancel. In our repeats of gradients over 0.3 × 10²¹ V/m² that passed our other checks, our DFT code's and VASP's sizes differed by over a quarter at 3 of 36 sites of Pd and 12 of 55 of Pt.", "At Mg, Pd1, Pd2 and Pd3, a coarser mesh of k-points may change the gradient by up to a quarter, or by 0.04 × 10²¹ V/m² where it is small.", "Where the asymmetry is near 1, Vzz's sign and axis say little."]}, "run_times": {"this_property": ["Our DFT code, r²SCAN single point with electric field gradients, 2 runs (12 atoms, 800 eV cutoff): 53 s (468 k-points) and 1.9 min (1,008 k-points) on 16 vCPUs (Intel Xeon).", "Our DFT code, r²SCAN single point (12 atoms, 468 k-points): 40 s on 16 vCPUs (Intel Xeon).", "Together these used 55 vCPU-minutes."]}}